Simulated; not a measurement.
{"property": "hyperfine couplings of a paramagnetic defect, as ESR and ENDOR would see them", "host": "4H-SiC", "formula": "SiC", "defect": "C on a site of Si next to a vacancy of Si", "symbol": "C_Si–v_Si", "charge": -3, "spin_S": "1/2", "lies_on": "the hexagonal site of Si and the quasi-cubic site of Si", "method": "Every coupling is calculated by DFT, and not measured, in the plane-wave PAW program VASP 6.6.1 (a patched build), with the tensors as in Szász, Hornos, Marsman and Gali (Phys. Rev. B 88, 075202). Each is under its method's name: the screened hybrid HSE06; DD-PBE0, an unscreened hybrid with a share of 1/ε∞ = 0.151 of exact exchange (with ε∞ from r²SCAN in our DFT code); the meta-GGA r²SCAN; or the GGA PBEsol. With less exact exchange a trapped carrier tends to spread further. The cell has 160 sites, on r²SCAN's lattice from our DFT code, with the Γ point alone, a cutoff of 400 eV and the PAW files C and Si_GW. The starting structure and the spin came from an earlier search over sites, shapes and spins, in r²SCAN and HSE06 in our DFT code. HSE06 relaxed it at that spin, aiming at forces under 0.05 eV/Å. Each method was then made self-consistent at that one structure and spin, from HSE06's orbitals. To show the one k-point's error, which is probably smaller in the hybrids, PBEsol was also run on a 2×2×2 Monkhorst–Pack mesh. The contact term includes VASP's perturbative term for the core's polarisation at C, which VASP finds with a GGA's potential in every method. It leaves out the frozen core's polarisation at Si. The calculation is scalar-relativistic, with no spin–orbit coupling, and so has no g shift and no orbital term. It has no vibrations either. Nuclear spins, moments and abundances are from EasySpin's table, after Stone (IAEA INDC(NDS)-0658 and 0650).", "lab_check": "For nuclei other than transition-metal guests' own, the method passed its check against 73 measured couplings of 45 centres: HSE06's median error in a coupling's size was 7%, with 65 within 30%. DD-PBE0's was 7%, r²SCAN's 10% and PBEsol's 19%. HSE06's median error in 16 measured quadrupole couplings' sizes was 8%, and 58 of 71 centres had the point group of their source's model. Signs weren't checked, and many of the measured values were read from abstracts or from others' tables. Another 8 measured centres have no finished calculation.", "known_error": "In tests in HSE06 on a few centres, the largest coupling of the atom with the most spin changed by up to 7% in a cell twice as large (5 centres, in SiC, AlN, Si₃N₄ and HfO₂), by up to 3% with a higher cutoff and finer grids (9 centres), and by under 1% when relaxed further (10). In the first two of those tests, weaker couplings changed by up to 11% and 6%. All of those were at the Γ point. For five more centres in smaller cells of InGaZnO₄, In₂O₃ and ZnO, three of them at a mean-value point, the higher cutoff and finer grids changed none by over 4%. In narrower gaps the spin reaches further, and the errors are larger: for Se⁺ in Si, in PBEsol, 512 sites on a mesh changed the nearest Si's coupling by about 20%, and a weaker one by over a factor of two. Each PAW file was tested on a few small radicals or free ions, against all-electron X2C in PySCF in the same functional, with the coupling's operator by our own code. Each isotope below has VASP's error in a for the worst test with s-like spin, and for the worst with pure p or d spin, whose a comes from polarisation alone, where there was such a test. Those errors are percentages of the all-electron HSE06 value, and a positive one lies on the side away from zero. With p or d spin, much of r²SCAN's and PBEsol's difference from HSE06 in a is this error in the core's treatment, so b and the atoms' spins compare the functionals more fairly. The field gradients weren't tested in that way. Quadrupole couplings of B, Zn, Ga, Ge and In may be somewhat off. Searching 61 defects again, with three times the random moves, found a lower state at 7 of their 183 stable charges (4%).", "definitions": "Couplings are for H = S·A·I, with the state's whole spin S, and include the sign of the isotope's magnetic moment. The isotropic part a is the contact term. The axial part b is half of the dipolar principal value of largest size, so an axial tensor has a + 2b along its axis and a − b across it. At g = 2, 28.0 MHz splits a line by 1 mT. Vzz is the electric field gradient's principal value of largest size, and η is |Vxx − Vyy|/|Vzz|. In the methods other than HSE06, b and Vzz are from the principal values whose axes lie nearest to HSE06's. An atom's spin is the net spin, in electrons, of all the space that is nearer to it than to any other atom, so a vacancy's is shared among its neighbours. The parts by angular momentum are those within its PAW sphere, which misses much of a diffuse orbital and can take in some of a neighbour's. Places are in Å from the defect's middle. They and the axes are in the Cartesian frame of the primitive cell below. A small v is a vacancy.", "structure_in_HSE06": {"in_words": "One C lies on a 4-fold site of Si, with 4 C at 1.57 to 1.69 Å. A 4-fold site of Si is empty, 3.14 Å from the C. A host's atom between the sites, with an empty site beside it, has sometimes just swung aside, with its bonds whole.", "atoms_as_element_x_y_z_spin": ["C 0.79 0.46 -1.28 -0.01", "C 0.94 0.54 0.29 0.74", "C 2.14 -0.36 -1.83 0.01", "C 0.76 2.03 -1.83 0.01", "C -0.60 -0.35 -1.80 0.04", "C -2.46 0.52 0.60 0.03", "C -0.78 -2.40 0.60 0.03", "C -0.79 -0.45 3.34 0.01"]}, "spin_on_all_atoms_by_element": {"HSE06": {"C": 0.96, "Si": 0.04}, "DD-PBE0": {"C": 0.95, "Si": 0.05}, "r²SCAN": {"C": 0.97, "Si": 0.03}, "PBEsol": {"C": 0.93, "Si": 0.07}, "PBEsol on the mesh": {"C": 0.93, "Si": 0.07}}, "isotopes": {"¹³C": {"I": "1/2", "γ/2π_MHz/T": 10.708, "natural_abundance_percent": 1.07, "tests_on_radicals": {"with s-like spin": {"all_electron_a_in_HSE06_MHz": 288, "VASP's_error_percent": {"HSE06": 1, "r²SCAN": 9, "PBEsol": 5}}, "with pure p spin": {"all_electron_a_in_HSE06_MHz": 83.2, "VASP's_error_percent": {"HSE06": 5, "r²SCAN": 40, "PBEsol": 19}}, "VASP's_error_in_b_in_HSE06_percent": 3}}, "²⁹Si": {"I": "1/2", "γ/2π_MHz/T": -8.465, "natural_abundance_percent": 4.6832, "tests_on_radicals": {"with s-like spin": {"all_electron_a_in_HSE06_MHz": -416, "VASP's_error_percent": {"HSE06": 1, "r²SCAN": -5, "PBEsol": 2}}, "with pure p spin": {"all_electron_a_in_HSE06_MHz": -145, "VASP's_error_percent": {"HSE06": 3, "r²SCAN": -15, "PBEsol": 8}}, "VASP's_error_in_b_in_HSE06_percent": -1}}}, "about_the_shells": "No symmetry was imposed on the runs. The approximate point group has those of the crystal's operations that keep the nearby atoms within 0.07 Å (0.2 Å in a flexible network, if its bonds match), and the main spins and their couplings within 15%, in HSE06 or on a mesh if one was run. Spins and tensors are averaged over it, since the supercell and its k-point often have less symmetry than the defect. Where they split like nuclei by more than that, the group found is too low. A shell is the nuclei of one element that lie about as far from the defect's middle and whose principal values match within about 5% of the largest, by symmetry or by chance. Its values are their mean, and its place, neighbours and axis are those of one of them. Only the defect's own atoms, those with the most spin and the most strongly coupled are given, and none that lies nearly as close to the defect's image in the next cell. The values are for one frozen structure, whose spin can be gathered on fewer atoms than ESR finds. A real centre that hops or tunnels between like distortions shows their average, and one on another of the host's sites may differ.", "approximate_point_group": "Cs", "shells": [{"nucleus": "¹³C", "count": 1, "role": "the defect's own", "place_Å": "0.79 0.46 -1.28", "from_the_nearest_atom_with_the_most_spin_Å": 1.57, "neighbours": "4 C at 1.57 to 1.69 Å", "spin_on_each_atom": {"HSE06": -0.013, "DD-PBE0": -0.009, "r²SCAN": -0.017, "PBEsol": -0.002, "PBEsol on the mesh": -0.001}, "spin_in_its_sphere_in_HSE06": {"s": -0.005, "p": -0.022}, "isotropic_a_MHz": {"HSE06": -30.3, "DD-PBE0": -26.9, "r²SCAN": -28.6, "PBEsol": -20.9, "PBEsol on the mesh": -20.4}, "core's_part_of_a_in_HSE06_MHz": 4.1, "axial_b_MHz": {"HSE06": 0.79, "DD-PBE0": 0.79, "r²SCAN": 0.77, "PBEsol": 0.7, "PBEsol on the mesh": 0.7}, "principal_values_in_HSE06_MHz": [-31.3, -30.9, -28.8], "axis_of_b_in_HSE06": "0.11 0.06 0.99"}, {"nucleus": "¹³C", "count": 1, "role": "the one with the most spin in HSE06", "place_Å": "0.94 0.54 0.29", "neighbours": "1 C at 1.57 Å and 2 Si at 1.88 Å", "spin_on_each_atom": {"HSE06": 0.742, "DD-PBE0": 0.713, "r²SCAN": 0.73, "PBEsol": 0.621, "PBEsol on the mesh": 0.603}, "spin_in_its_sphere_in_HSE06": {"s": 0.031, "p": 0.376}, "isotropic_a_MHz": {"HSE06": 125, "DD-PBE0": 112, "r²SCAN": 177, "PBEsol": 85.1, "PBEsol on the mesh": 82.6}, "core's_part_of_a_in_HSE06_MHz": -77.9, "axial_b_MHz": {"HSE06": 66.7, "DD-PBE0": 64.9, "r²SCAN": 67.8, "PBEsol": 56.3, "PBEsol on the mesh": 54.6}, "principal_values_in_HSE06_MHz": [259, 59.4, 57.7], "axis_of_b_in_HSE06": "0.84 0.48 -0.25"}, {"nucleus": "²⁹Si", "count": 2, "place_Å": "2.24 -0.47 1.20", "from_the_nearest_atom_with_the_most_spin_Å": 1.88, "neighbours": "4 C at 1.86 to 1.92 Å", "spin_on_each_atom": {"HSE06": 0.007, "DD-PBE0": 0.008, "r²SCAN": 0.003, "PBEsol": 0.011, "PBEsol on the mesh": 0.011}, "spin_in_its_sphere_in_HSE06": {"s": -0.004, "p": -0.01, "d": 0.01}, "isotropic_a_MHz": {"HSE06": 39.1, "DD-PBE0": 35.3, "r²SCAN": 38.8, "PBEsol": 28.3, "PBEsol on the mesh": 27.6}, "axial_b_MHz": {"HSE06": 1.22, "DD-PBE0": 1.05, "r²SCAN": 1.14, "PBEsol": 0.77, "PBEsol on the mesh": 0.71}, "principal_values_in_HSE06_MHz": [41.5, 38.0, 37.8], "axis_of_b_in_HSE06": "0.97 -0.15 0.21"}, {"nucleus": "¹³C", "count": 1, "place_Å": "-0.60 -0.35 -1.80", "from_the_nearest_atom_with_the_most_spin_Å": 2.74, "neighbours": "1 C at 1.69 Å and 3 Si at 1.92 to 1.95 Å", "spin_on_each_atom": {"HSE06": 0.041, "DD-PBE0": 0.041, "r²SCAN": 0.043, "PBEsol": 0.042, "PBEsol on the mesh": 0.041}, "spin_in_its_sphere_in_HSE06": {"s": 0.004, "p": 0.024}, "isotropic_a_MHz": {"HSE06": 24.0, "DD-PBE0": 20.9, "r²SCAN": 25.7, "PBEsol": 13.7, "PBEsol on the mesh": 11.5}, "core's_part_of_a_in_HSE06_MHz": -4.5, "axial_b_MHz": {"HSE06": 4.41, "DD-PBE0": 4.48, "r²SCAN": 4.59, "PBEsol": 4.56, "PBEsol on the mesh": 4.39}, "principal_values_in_HSE06_MHz": [32.8, 20.0, 19.2], "axis_of_b_in_HSE06": "0.80 0.46 0.39"}, {"nucleus": "¹³C", "count": 2, "place_Å": "3.83 0.43 0.66", "from_the_nearest_atom_with_the_most_spin_Å": 2.91, "neighbours": "4 Si at 1.87 to 1.91 Å", "spin_on_each_atom": {"HSE06": 0.033, "DD-PBE0": 0.033, "r²SCAN": 0.033, "PBEsol": 0.034, "PBEsol on the mesh": 0.033}, "spin_in_its_sphere_in_HSE06": {"s": 0.004, "p": 0.017}, "isotropic_a_MHz": {"HSE06": 22.4, "DD-PBE0": 21.8, "r²SCAN": 24.2, "PBEsol": 21.1, "PBEsol on the mesh": 20.2}, "core's_part_of_a_in_HSE06_MHz": -3.01, "axial_b_MHz": {"HSE06": 3.41, "DD-PBE0": 3.47, "r²SCAN": 3.57, "PBEsol": 3.48, "PBEsol on the mesh": 3.3}, "principal_values_in_HSE06_MHz": [29.2, 19.0, 18.9], "axis_of_b_in_HSE06": "0.99 0.16 -0.03"}, {"nucleus": "¹³C", "count": 2, "place_Å": "2.14 -0.36 -1.83", "from_the_nearest_atom_with_the_most_spin_Å": 2.6, "neighbours": "1 C at 1.67 Å and 3 Si at 1.92 to 1.94 Å", "spin_on_each_atom": {"HSE06": 0.015, "DD-PBE0": 0.015, "r²SCAN": 0.015, "PBEsol": 0.014, "PBEsol on the mesh": 0.014}, "spin_in_its_sphere_in_HSE06": {"s": 0.002, "p": 0.008}, "isotropic_a_MHz": {"HSE06": 16.1, "DD-PBE0": 15.8, "r²SCAN": 17.3, "PBEsol": 15.3, "PBEsol on the mesh": 14.7}, "core's_part_of_a_in_HSE06_MHz": -1.18, "axial_b_MHz": {"HSE06": 1.83, "DD-PBE0": 1.81, "r²SCAN": 1.88, "PBEsol": 1.69, "PBEsol on the mesh": 1.73}, "principal_values_in_HSE06_MHz": [19.7, 14.3, 14.2], "axis_of_b_in_HSE06": "-0.59 0.48 0.65"}, {"nucleus": "¹³C", "count": 2, "place_Å": "-2.46 0.52 0.60", "from_the_nearest_atom_with_the_most_spin_Å": 3.42, "neighbours": "3 Si at 1.77 to 1.78 Å", "spin_on_each_atom": {"HSE06": 0.029, "DD-PBE0": 0.035, "r²SCAN": 0.035, "PBEsol": 0.058, "PBEsol on the mesh": 0.067}, "spin_in_its_sphere_in_HSE06": {"s": 0.002, "p": 0.015}, "isotropic_a_MHz": {"HSE06": 8.71, "DD-PBE0": 9.15, "r²SCAN": 11.6, "PBEsol": 11.6, "PBEsol on the mesh": 11.7}, "core's_part_of_a_in_HSE06_MHz": -2.94, "axial_b_MHz": {"HSE06": 2.92, "DD-PBE0": 3.42, "r²SCAN": 3.54, "PBEsol": 5.13, "PBEsol on the mesh": 5.89}, "principal_values_in_HSE06_MHz": [14.6, 5.87, 5.7], "axis_of_b_in_HSE06": "0.95 -0.21 0.25"}, {"nucleus": "²⁹Si", "count": 2, "place_Å": "5.36 -0.46 1.27", "from_the_nearest_atom_with_the_most_spin_Å": 4.64, "neighbours": "4 C at 1.87 to 1.89 Å", "spin_on_each_atom": {"HSE06": 0.007, "DD-PBE0": 0.007, "r²SCAN": 0.008, "PBEsol": 0.008, "PBEsol on the mesh": 0.007}, "spin_in_its_sphere_in_HSE06": {"s": 0.001, "p": 0.004, "d": 0.001}, "isotropic_a_MHz": {"HSE06": -8.76, "DD-PBE0": -8.72, "r²SCAN": -9.64, "PBEsol": -8.78, "PBEsol on the mesh": -10.8}, "axial_b_MHz": {"HSE06": -1.48, "DD-PBE0": -1.5, "r²SCAN": -1.55, "PBEsol": -1.5, "PBEsol on the mesh": -1.36}, "principal_values_in_HSE06_MHz": [-11.7, -7.37, -7.19], "axis_of_b_in_HSE06": "0.77 -0.51 0.38"}], "agreement_between_methods": {"about": "Each is against HSE06. The overlap is 1 − Σ|s − s′|/Σ(|s| + |s′|) over all atoms, and is 1 where their spins are the same. The counts and the mean are over the shells above that have a principal value of 5 MHz or more in HSE06, and the mean is of the changes' sizes, in the principal value whose axis lies nearest to that of HSE06's largest.", "DD-PBE0": {"overlap_of_the_atoms'_spins": 0.97, "shells_with_the_same_sign_of_a": "8 of 8", "same_strongest_shell": true, "mean_change_in_the_largest_principal_value_percent": 6}, "r²SCAN": {"overlap_of_the_atoms'_spins": 0.97, "shells_with_the_same_sign_of_a": "8 of 8", "same_strongest_shell": true, "mean_change_in_the_largest_principal_value_percent": 10}, "PBEsol": {"overlap_of_the_atoms'_spins": 0.88, "shells_with_the_same_sign_of_a": "8 of 8", "same_strongest_shell": true, "mean_change_in_the_largest_principal_value_percent": 22}}, "host_crystal": {"space_group": "P6_3mc", "primitive_cell_Å": ["3.0779 0.0000 0.0000", "-1.5390 2.6655 0.0000", "0.0000 0.0000 10.0772"], "supercell_matrix": [[0, 4, 0], [2, -1, -1], [-5, -2, 0]], "nearest_image_Å": 12.3}, "run_times": ["a rough start in PBEsol or PBEsol+U, an HSE06 relaxation, and the couplings in HSE06 and then in the three other methods, and in PBEsol on a mesh, in VASP (159 atoms): 3,491 s on 16 vCPUs (AMD EPYC)."]}